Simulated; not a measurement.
{"formula": "GaSb", "crystal": "GaSb", "space_group": "F-43m", "property": "how much a point defect lowers the lattice thermal conductivity", "of": {"defect": "P on Sb's site", "site": "4c (0.25, 0.25, 0.25)", "charge": 0, "unpaired_electrons": 0, "guest's_distance_from_that_site_in_r²SCAN_Å": 0.0, "masses_amu": {"P": 31.0, "Sb": 121.8}, "1e20_per_cm3_as_percent_of_the_atoms": 0.29}, "series": ["Defects on Sb's site in GaSb, at a charge of 0, as scatterers of heat", "P on Sb's site in GaSb, at each charge, as a scatterer of heat", "P on Sb's site in different crystals, at a charge of 0, as a scatterer of heat"], "method": {"programs": "VASP 6.6.1 for the forces, phono3py 4.13 for three-phonon scattering and the Boltzmann equation, FourPhonon 1.3 for four-phonon scattering, and our own scripts for the sum over the three lowest branches, isotope scattering (by Tamura's formula), relaxations, force constants and T-matrix", "steps": ["The defect's spin and starting structure were taken from a separate search of ours in VASP, among several structures. By that search's energies in r²SCAN+rVV10, set against HSE06's band edges, this is its stable charge for Fermi levels from 0 to 0.88 eV above the valence-band top, in a gap of 0.88 eV.", "It was relaxed in r²SCAN in supercells of 64 and 216 sites, and from r²SCAN's structure in HSE06 and in PBEsol in 64, each at that method's own lattice constants. Since one k-point can distort a defect in the small supercell, r²SCAN relaxed it there with 4 symmetric ones, and the force that one alone then leaves was taken out of the other two methods' relaxations. Its distances and stretching constants are given for the large supercell in r²SCAN, and for the small one in the other two.", "In each of those, force constants were calculated for the guest and its first neighbours, and for any far-moved or spin-bearing atoms and their neighbours, by moves of ±0.02 Å, with symmetry used for equivalent atoms. In r²SCAN's small supercell that was done for the nearest 17 atoms, out to about the second neighbours, and every method takes the outer ones' part from there. HSE06 and PBEsol take the change from the small supercell to the large one from r²SCAN. Further out, to about 12 Å, the change in the force constants comes from the defect's strain and the pure crystal's third-order constants.", "Each phonon's rate of scattering is the T-matrix's, which holds to all orders for one defect in an endless crystal (after Mingo and others, 2010). It's averaged over the defect's orientations, multiplied by the concentration, and added to the phonon's other rates. A rate that is given for a frequency is a weighted mean over the phonons within about 12% of it, each scaled to it as the fourth power (or within about 20% and as the square, for the pure crystal's). So near a sharp resonance it can be far from the rate at that very frequency. Mass and bonds interfere, so their separate parts don't add up to the whole. A resonance here is a frequency at which one scattering channel's phase shift rises through an odd multiple of π/2, where that channel scatters as strongly as it can. It may be sharp or very broad, and is counted only if the shift goes on by at least 0.1π before it falls back. The shifts are found with the crystal's spectrum smoothed over about 0.2% of its highest frequency, so a resonance that needs a sharper feature of that spectrum, such as a flat band's edge, isn't counted. In 200 tests on coarser grids of frequencies and wavevectors, 96% gave the same result within 3%. In the others the lowest resonance moved by up to 60%, or was found on only one grid.", "The pure crystal was relaxed in each method, at 0 K and with no thermal expansion. HSE06's was relaxed in r²SCAN with the hybrid's change in the forces and stress added, as found in a supercell of 64 atoms.", "Its harmonic force constants come from moving each atom by ±0.02 Å, in r²SCAN in a supercell of 216 atoms. HSE06's and PBEsol's are those, plus the method's own difference from r²SCAN in 64 atoms. Each supercell has one k-point, away from Γ, and a cutoff of 420 eV. The host's Ga has its d shell in the PAW core. The dipoles' long-range part has VASP's Born charges in PBEsol, and the electronic permittivity in r²SCAN from our DFT code. It's multiplied by 1.07 in HSE06 and 0.92 in PBEsol, as fitted to their distant force constants.", "Its third- and fourth-order constants were fitted to the forces in small, randomly shaken supercells, in r²SCAN and in PBEsol. HSE06 has no fit of its own. It takes r²SCAN's, with the third order multiplied by 1.07, the ratio of the two methods' cubic forces in one shaken supercell.", "The conductivity is the lattice's alone, with three-phonon, four-phonon and natural isotope scattering, and is a mean over directions unless one is named. Relaxation times were summed over a mesh of 29,791 wavevectors, except in the three lowest branches, which our own script summed over 6,000 distinct ones that crowd towards Γ. There the three- and four-phonon rates are interpolated, with the three-phonon ones near Γ calculated on meshes two and four times as fine. For longer waves than were calculated, both are taken to fall as the square of the frequency. What the full solution of the Boltzmann equation adds to the relaxation times' result was taken from a mesh of 9,261 wavevectors, and the tunnelling between branches was added."], "known_error": "This method missed our pass mark against measurements at 300 K. For 11 impurities that give few free carriers, r²SCAN's added thermal resistivity is typically off by a factor of 1.6, either way, where the mark was 1.5. The worst three are off by 2.5 to 3, and the conductivity itself typically by 22%. Of 21 pairs of their samples that differ clearly, 15 are in the right order. A twelfth impurity gave no result. The change in the force constants is cut off beyond the nearest atoms, in every method alike. Against r²SCAN's own forces for a frozen sound wave, on ten dopants, that put the bonds' part of the scattering off by about 10% in the middle of the acoustic band, and by a typical factor of 1.5 (2.7 at worst) at the lowest frequencies tested, either way. Against published calculations of 12 defects, r²SCAN's added resistivity is within 40% for nine. For three shallow dopants it's about two to four times smaller than theirs, which we haven't explained."}, "results": {"r²SCAN": {"mean_conductivity_at_300_K_W_per_m_K": {"pure": 36.0, "1e17 per cm³": 36.0, "1e18 per cm³": 35.8, "1e19 per cm³": 34.4, "1e20 per cm³": 26.2, "1e21 per cm³": 11.6}, "defects_per_cm3_that_lower_it_by": {"a tenth": 2.6e+19, "half": 3.4e+20}, "with_1e20_defects_per_cm3": {"fall_at_300_K_percent": 27, "added_thermal_resistivity_at_300_K_m_K_per_kW": 10, "conductivity_at_300_K_with_part_of_the_scattering_W_per_m_K": {"the change of mass alone": 28.2, "the change of the bonds alone": 31.5}, "other_conductivities_W_per_m_K": {"at 200 K": {"pure": 58.8, "with_defects": 37.4}, "at 400 K": {"pure": 25.2, "with_defects": 19.9}, "at 600 K": {"pure": 15.2, "with_defects": 13.0}, "with boundaries that limit free paths to 20 nm, at 300 K": {"pure": 4.6, "with_defects": 3.84}, "with boundaries that limit free paths to 100 nm, at 300 K": {"pure": 11.0, "with_defects": 8.2}, "with boundaries that limit free paths to 1000 nm, at 300 K": {"pure": 23.4, "with_defects": 16.7}}, "below_which_half_of_the_heat_is_carried_by_relaxation_times_at_300_K": {"frequency_THz": {"pure": 1.2}, "free_path_nm": {"pure": 530}}, "mean_scattering_rates_of_phonons_at_300_K_per_ns": {"0.5 THz": {"by_the_defects": 0.036, "by_their_mass_alone": 0.03, "by_their_bonds_alone": 0.0066, "in_the_pure_crystal": 1.8}, "1 THz": {"by_the_defects": 0.72, "by_their_mass_alone": 0.53, "by_their_bonds_alone": 0.2, "in_the_pure_crystal": 2.5}, "1.5 THz": {"by_the_defects": 10, "by_their_mass_alone": 5.1, "by_their_bonds_alone": 4.8, "in_the_pure_crystal": 15}, "2 THz": {"by_the_defects": 48, "by_their_mass_alone": 24, "by_their_bonds_alone": 27, "in_the_pure_crystal": 44}, "3 THz": {"by_the_defects": 21, "by_their_mass_alone": 13, "by_their_bonds_alone": 0.8, "in_the_pure_crystal": 50}}}, "lowest_resonance": {"frequency_THz": 2.7}, "the_guest's_neighbours": [{"to": "4 Ga", "distance_Å": 2.44, "stretching_constant_eV_per_Å2": 4.5}], "Sb's_neighbours_in_the_pure_crystal": [{"to": "4 Ga", "distance_Å": 2.66, "stretching_constant_eV_per_Å2": 5.1}], "principal_stiffnesses_against_moving_that_atom_alone_eV_per_Å2": {"P": [9.5, 9.5, 9.5], "Sb in the pure crystal": [9.4, 9.4, 9.4]}}, "PBEsol": {"mean_conductivity_at_300_K_W_per_m_K": {"pure": 29.6, "1e17 per cm³": 29.6, "1e18 per cm³": 29.4, "1e19 per cm³": 28.3, "1e20 per cm³": 21.6, "1e21 per cm³": 10.1}, "defects_per_cm3_that_lower_it_by": {"a tenth": 2.5e+19, "half": 3.7e+20}, "with_1e20_defects_per_cm3": {"fall_at_300_K_percent": 27, "added_thermal_resistivity_at_300_K_m_K_per_kW": 13, "conductivity_at_300_K_with_part_of_the_scattering_W_per_m_K": {"the change of mass alone": 23.6, "the change of the bonds alone": 25.5}, "other_conductivities_W_per_m_K": {"at 200 K": {"pure": 49.8, "with_defects": 31.5}, "at 400 K": {"pure": 20.4, "with_defects": 16.1}, "at 600 K": {"pure": 11.8, "with_defects": 10.3}, "with boundaries that limit free paths to 20 nm, at 300 K": {"pure": 4.13, "with_defects": 3.45}, "with boundaries that limit free paths to 100 nm, at 300 K": {"pure": 9.46, "with_defects": 7.07}, "with boundaries that limit free paths to 1000 nm, at 300 K": {"pure": 19.6, "with_defects": 14.0}}, "below_which_half_of_the_heat_is_carried_by_relaxation_times_at_300_K": {"frequency_THz": {"pure": 1.2}, "free_path_nm": {"pure": 420}}, "mean_scattering_rates_of_phonons_at_300_K_per_ns": {"0.5 THz": {"by_the_defects": 0.046, "by_their_mass_alone": 0.036, "by_their_bonds_alone": 0.0095, "in_the_pure_crystal": 1.9}, "1 THz": {"by_the_defects": 1.1, "by_their_mass_alone": 0.69, "by_their_bonds_alone": 0.34, "in_the_pure_crystal": 3.7}, "1.5 THz": {"by_the_defects": 18, "by_their_mass_alone": 7.3, "by_their_bonds_alone": 12, "in_the_pure_crystal": 24}, "2 THz": {"by_the_defects": 50, "by_their_mass_alone": 25, "by_their_bonds_alone": 24, "in_the_pure_crystal": 53}, "3 THz": {"by_the_defects": 15, "by_their_mass_alone": 11, "by_their_bonds_alone": 0.76, "in_the_pure_crystal": 98}}}, "lowest_resonance": {"frequency_THz": 2.4}, "the_guest's_neighbours": [{"to": "4 Ga", "distance_Å": 2.45, "stretching_constant_eV_per_Å2": 4.6}], "Sb's_neighbours_in_the_pure_crystal": [{"to": "4 Ga", "distance_Å": 2.65, "stretching_constant_eV_per_Å2": 5.1}], "principal_stiffnesses_against_moving_that_atom_alone_eV_per_Å2": {"P": [9.4, 9.4, 9.4], "Sb in the pure crystal": [9.0, 9.0, 9.0]}}}, "structure": {"host": {"cell_in_Å": {"r²SCAN": {"a": 6.136}, "PBEsol": {"a": 6.127}}, "sites_in_r²SCAN": [["Ga", "4a", 0.0, 0.0, 0.0], ["Sb", "4c", 0.25, 0.25, 0.25]], "starting_structure": "a calculated one from the Materials Project"}, "the_guest's_place_in_r²SCAN_as_fractions_of_the_cell": [0.25, 0.25, 0.25], "nearby_atoms_in_r²SCAN_in_Å_from_the_guest_with_x_along_a_and_y_in_the_plane_of_a_and_b": [["P", 0.0, 0.0, 0.0], ["Ga", -1.41, -1.41, -1.41], ["Ga", 1.41, 1.41, -1.41], ["Ga", 1.41, -1.41, 1.41], ["Ga", -1.41, 1.41, 1.41], ["Sb", 3.02, -3.02, 0.0], ["Sb", 0.0, -3.02, -3.02], ["Sb", 0.0, 3.02, 3.02], ["Sb", 3.02, 3.02, 0.0], ["Sb", -3.02, -3.03, 0.0], ["Sb", -3.02, 0.0, -3.02], ["Sb", 0.0, 3.02, -3.02], ["Sb", 3.02, 0.0, 3.02], ["Sb", 0.0, -3.03, 3.02], ["Sb", 3.03, 0.0, -3.02], ["Sb", -3.02, 3.02, 0.0], ["Sb", -3.02, 0.0, 3.03]]}, "notes": {"on all the methods": ["These values are for this defect alone, spread at random, with no clusters or precipitates. The higher concentrations may be far more than the crystal can dissolve.", "Spin–orbit coupling is left out.", "In r²SCAN, the added resistivity at 1e20 per cm³ changes by 1.2% without the finest mesh of wavevectors, by relaxation times, and by 3.5% if the second neighbours' own force constants come from the strain alone.", "The pure crystal's band gap closes, or nearly so, at Γ in PBEsol. The supercells' k-points avoid Γ, and have a gap.", "The pure crystal's own force constants and scattering rates were calculated once beforehand, in 258 core-hours, which the runs below leave out."]}, "run_times": ["r²SCAN relaxation in VASP, 2 runs (64 to 216 atoms): 492 to 1,110 s each on 32 vCPUs (AMD EPYC, Intel Xeon).", "r²SCAN relaxation in VASP (64 atoms): 75 s on 16 vCPUs (Intel Xeon).", "r²SCAN force constants in VASP (64 atoms): 1,062 s on 16 vCPUs (Intel Xeon).", "the change in the force constants, and the supercell's stability, 4 runs: 1 to 3 s each on 4 vCPUs (AMD EPYC, Intel Xeon).", "r²SCAN force constants in VASP, 2 runs (216 atoms): 1,836 to 2,448 s each on 32 vCPUs (AMD EPYC, Intel Xeon).", "the T-matrix, and the Boltzmann equation in phono3py, 3 runs: 289 to 409 s each on 16 vCPUs (AMD EPYC, Intel Xeon).", "the scattering's phase shifts, for any resonances, 3 runs: 99 to 103 s each on 16 vCPUs (AMD EPYC).", "HSE06 relaxation in VASP (64 atoms): 664 s on 16 vCPUs (AMD EPYC).", "HSE06 force constants in VASP (64 atoms): 1,253 s on 16 vCPUs (AMD EPYC).", "PBEsol relaxation in VASP (64 atoms): 58 s on 16 vCPUs (AMD EPYC).", "PBEsol force constants in VASP (64 atoms): 295 s on 16 vCPUs (AMD EPYC)."]}